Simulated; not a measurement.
{"formula": "NaHoS2", "space_group": "R-3m", "property": "phonon spectrum", "method": {"name": "harmonic phonons by finite displacements in r²SCAN", "program": "Our DFT code for the forces and phonopy 4.13 for the interpolation, with our own scripts for the force constants and sums", "known_error": "In our tests of r²SCAN on insulators without moments, the highest optical frequency at Γ, without any longitudinal shift, was typically 1.3% from the measured one (91 crystals) and the entropy at 298 K 1.2% (62), with nine in ten within about 6 and 4%, but one soft polar mode was 30% too low."}, "notes": ["The force constants are from frozen waves at 8 distinct wavevectors, on a superlattice that is at least 15 Å across.", "The LO–TO splitting is from Born charges and ε∞ found by perturbation theory in our DFT code with r²SCAN.", "The optical frequencies at Γ are without the shift of the longitudinal modes.", "The sums over the modes are given whether or not the crystal survives to each temperature, and leave out anharmonicity and thermal expansion.", "The sums also lack the part of the 4f electrons that are held in the core.", "An instability between the calculated wavevectors could be missed, as could a weak one to a uniform strain.", "The Debye temperature is that of a Debye spectrum with the same mean frequency, and can lie far from the usual one, which rests on the sound waves.", "The dispersion's lines are in the reciprocal axes of the conventional cell, and run from Γ up to the wave that doubles the primitive cell. A point with * is interpolated, which is least sure for the lowest branches, and can make a real mode imaginary. At ζ = 0 the longitudinal modes have their shift for that direction.", "Wavevectors q are in the reciprocal axes of the conventional cell.", "Our tests of these vibrations against measurement had no crystal with a partly filled 4f shell in the core.", "The remaining notes are on the crystal's structure and ground state.", "Ho is calculated as trivalent, with its 4f electrons held in the core, so their moment and levels are left out. Its PAW file is pslibrary's, regenerated with an added f projector that was set by agreement with VASP.", "The gap in r²SCAN is usually too narrow, but the 4f levels that are left out, above all Pr's and Tb's, can really lie inside a wide gap, and make the real one narrower still."], "caution": "The crystal's structure or ground state is in some doubt; see the notes after the results.", "values": {"has_imaginary_modes": false, "highest_frequency_cm-1": 313, "optical_frequencies_at_gamma_cm-1": [121, 121, 185, 189, 189, 221, 221, 244, 283], "highest_longitudinal_frequency_at_gamma_cm-1": 313, "frequencies_at_zone_boundary_cm-1": {"q = (0, 0, 3/2)": [41, 41, 69, 118, 118, 182, 182, 190, 226, 226, 300, 300], "q = (0, 1/2, 1)": [73, 83, 119, 129, 159, 190, 215, 218, 220, 232, 257, 291], "q = (1/2, 0, 1/2)": [80, 84, 129, 141, 160, 169, 207, 225, 235, 236, 249, 290]}, "dispersion_cm-1": {"(ζ, 0, 0)": {"ζ = 0": [0, 0, 0, 121, 122, 185, 189, 221, 221, 244, 283, 313], "ζ = 3/8*": [77, 80, 126, 128, 162, 166, 203, 219, 226, 249, 254, 295], "ζ = 3/4": [57, 64, 97, 125, 150, 177, 202, 218, 221, 243, 272, 287], "ζ = 9/8*": [49, 53, 68, 119, 128, 182, 186, 220, 221, 225, 286, 301], "ζ = 3/2": [73, 83, 119, 129, 159, 190, 215, 218, 220, 232, 257, 291]}, "(ζ, ζ, 0)": {"ζ = 0": [0, 0, 0, 121, 122, 185, 189, 221, 221, 244, 283, 313], "ζ = 1/6*": [65, 75, 108, 131, 147, 170, 205, 218, 226, 247, 264, 297], "ζ = 1/4": [78, 99, 120, 142, 161, 168, 215, 224, 236, 247, 249, 284], "ζ = 1/3*": [78, 117, 117, 158, 160, 161, 220, 225, 229, 249, 251, 281], "ζ = 1/2": [73, 83, 119, 129, 159, 190, 215, 218, 220, 232, 257, 291]}, "(0, 0, ζ)": {"ζ = 0": [0, 0, 0, 121, 121, 189, 189, 213, 221, 221, 283, 308], "ζ = 3/8*": [16, 16, 25, 120, 120, 188, 188, 210, 222, 222, 286, 308], "ζ = 3/4*": [29, 29, 47, 119, 119, 185, 185, 202, 224, 224, 291, 306], "ζ = 9/8*": [38, 38, 63, 118, 118, 183, 183, 194, 225, 225, 296, 303], "ζ = 3/2": [41, 41, 69, 118, 118, 182, 182, 190, 226, 226, 300, 300]}}, "density_of_states": {"bin_width_cm-1": 20, "percent_of_modes": [0, 1, 3, 10, 5, 5, 11, 6, 9, 3, 11, 16, 9, 3, 8, 1]}, "mean_frequency_cm-1": 180, "mean_frequency_by_element_cm-1": {"Na": 153, "Ho": 108, "S": 230}, "debye_temperature_of_the_mean_frequency_K": 346, "widest_gap_cm-1": 0, "zero_point_energy_meV_per_atom": 33.5, "vibrational_free_energy_meV_per_atom": {"50 K": 33, "100 K": 30, "200 K": 12, "298 K": -16, "600 K": -144, "1000 K": -374}, "vibrational_entropy_J_per_K_mol_atoms": {"50 K": 2.9, "100 K": 10.0, "200 K": 22.8, "298 K": 31.8, "600 K": 48.6, "1000 K": 61.2}, "isochoric_heat_capacity_J_per_K_mol_atoms": {"50 K": 6.1, "100 K": 14.7, "200 K": 21.4, "298 K": 23.2, "600 K": 24.5, "1000 K": 24.8}, "isochoric_specific_heat_at_298_K_J_per_g_K": 0.369, "mean_on_site_force_constant_N_per_m": {"Na": 33, "Ho": 144, "S": 104}, "rms_displacement_along_one_axis_at_298_K_Å": {"Na": 0.129, "Ho": 0.084, "S": 0.088}, "rms_displacement_along_one_axis_at_0_K_Å": {"Na": 0.071, "Ho": 0.034, "S": 0.051}, "rms_displacement_by_axis_at_298_K_Å": {"Na": {"c": 0.12, "perpendicular to c": 0.133}, "Ho": {"c": 0.096, "perpendicular to c": 0.078}, "S": {"c": 0.091, "perpendicular to c": 0.086}}}, "structure": {"cell": {"a": 3.949, "c": 19.832}, "sites": [["Na", "3a", 0, 0, 0], ["Ho", "3b", 0, 0, 0.5], ["S", "6c", 0, 0, 0.2424]], "relaxed_in": "r²SCAN", "starting_structure": "a measured one from the Crystallography Open Database"}, "ground_state": {"method": "r²SCAN", "program": "our DFT code", "energy_above_hull_meV_per_atom": 0, "magnetic_order_without_4f_moments": "none"}, "notes_on_the_results": {"notes": ["The zone's boundary is listed only where a wave doubles the cell. The softest mode there has 80% of its kinetic energy on Ho and 20% on S, and moves the atoms mostly perpendicular to c. Ho moves furthest.", "The spectrum has no gap wider than 6 cm⁻¹.", "The remaining notes are on the crystal's structure and ground state.", "Learned potentials relaxed some other structures of this formula and put them higher, and DFT didn't calculate them, so one may still be lower."]}, "run_times": {"this_property": ["Our DFT code, r²SCAN single point, 19 runs: from 12 s (4 atoms, 256 k-points) to 34 s (8 atoms, 128 k-points) on 4 vCPUs (AMD EPYC), summing to 7.6 min.", "Our DFT code, r²SCAN single point, 15 runs (16 atoms, 64 k-points): 11 to 20 s each on 16 vCPUs (AMD EPYC), summing to 3.8 min.", "Our DFT code, r²SCAN DFPT permittivity and Born charges with their ground state (4 atoms, 108 k-points, 256-point k-mesh for the field's response in a reduced basis, 400-point k-mesh for the sum of the electric susceptibility): 80 s on 4 vCPUs (AMD EPYC).", "phonopy, phonon spectrum and thermal properties from given force constants (4 atoms): 2 s on 4 vCPUs (AMD EPYC).", "phonopy, phonon density of states from given force constants (4 atoms): 2 s on 4 vCPUs (AMD EPYC).", "phonopy, phonon dispersion from given force constants (4 atoms): 1 s on 4 vCPUs (AMD EPYC).", "Together these used 98 vCPU-minutes."]}}